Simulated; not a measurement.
{"formula": "SnO", "space_group": "P4/nmm", "property": "relaxed structure and ground state", "method": {"name": "vdW-DF-cx", "program": "VASP 6.6.1", "in_general": "The crystal is relaxed with density functional theory in VASP, a plane-wave PAW code, using vdW-DF-cx, a nonlocal van der Waals functional, with spin. DFT starts from a learned potential's guess (PET-MAD or PET-OMat) where that lies near the starting structure, and from the starting structure too where the guess goes far. A few collinear magnetic orders are tried wherever a moment survives, and the relaxation keeps the starting symmetry unless such an order lowers it. All this is at 0 K, for perfectly ordered crystals, without zero-point energy, spin–orbit coupling or a Hubbard U. VASP gives the energies, forces and stresses, and our own optimiser moves the atoms and the cell, with the stress corrected for the finite cutoff."}, "structure": {"origin_choice": 2, "cell": {"a": 3.817, "c": 4.725}, "sites": [["Sn", "2c", 0.25, 0.25, 0.2444], ["O", "2a", 0.75, 0.25, 0]], "relaxed_in": "vdW-DF-cx", "starting_structure": "a measured one from the Crystallography Open Database", "before_relaxation": {"space_group": "P4/nmm", "origin_choice": 2, "cell": {"a": 3.799, "c": 4.841}, "sites": [["Sn", "2c", 0.25, 0.25, 0.2369], ["O", "2a", 0.75, 0.25, 0]]}}, "values": {"volume_Å3_per_atom": 17.21, "density_g_per_cm3": 6.5, "formation_energy_eV_per_atom": -1.361, "band_gap_eV": 0.0, "magnetic_order": "none"}, "measured": ["Measured at an unlisted temperature: a = 3.799 Å and c = 4.841 Å (Izumi, Journal of Solid State Chemistry, 1981; COD 1100021). The relaxed volume is 1.5% smaller. In the measured cell, the relaxed fractional coordinates put every atom within 0.04 Å of its measured place."], "notes_on_the_results": {"notes": ["Relaxed SnO: space group P4/nmm, 4 atoms in the primitive cell, 17.21 Å³ per atom, 6.50 g/cm³", "Neighbours: Sn has 4 O at 2.23 Å [SnO₄, all to one side, with angles of 74 and 118°]. O has 4 Sn at 2.23 Å. The shortest Sn–Sn distance is 3.55 Å.", "The strongest bonds, judged by their lengths, form layers, and the shortest contact between those is Sn–Sn at 3.62 Å.", "Formation energy: −1.361 eV per atom, from white Sn (space group I4_1/amd; vdW-DF-cx puts this form 56 meV per atom lower than grey Sn) and O₂ molecules.", "Magnetism: no moments survive from a start with parallel spins.", "Band gap (vdW-DF-cx): none, as the valence and conduction bands overlap, by at least 0.04 eV. The density of states at the Fermi level, averaged over about 0.1 eV, is 0.03 per eV per atom."]}, "run_times": {"this_calculation": ["VASP, vdW-DF-cx single point (4 atoms, 64 k-points, spin-polarised, light settings): 27 s on 16 vCPUs (AMD EPYC).", "The learned potential PET-OMat, finite-difference Hessian to precondition DFT's relaxation, 4 runs (4 atoms): 7 to 14 s each on 4 vCPUs, summing to 38 s.", "VASP, vdW-DF-cx relaxation, 4 runs (4 atoms): from 51 s (150 k-points, 3 steps) to 2.8 min (1,568 k-points, 3 steps) on 16 vCPUs, summing to 6.1 min.", "VASP, vdW-DF-cx single point with band energies (4 atoms, 600 k-points, bands at 654 k-points): 76 s on 16 vCPUs (AMD EPYC).", "Together these used 2.1 vCPU-hours."]}}